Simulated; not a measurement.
{"formula": "AgZnScF6", "space_group": "P-31c", "property": "Raman spectrum", "method": {"name": "harmonic modes at Γ, from force constants, Born charges and Raman tensors by perturbation theory in r²SCAN, with Placzek's formula for a powder's areas at 532 nm and 300 K, off resonance", "program": "The DFT code, with our own scripts for the modes, their symmetries and their areas", "known_error": "In our tests on 40 insulators, half of 110 measured Raman lines were met within 1.4%, and nine in ten within 7%; the line of largest area was the one that is measured strongest in 8 of 10 crystals (whose spectra we took from memory), and no efficiency was set against a measured one."}, "notes": ["Strongest means of largest area. Widths aren't calculated, and a narrow line may stand taller.", "Only a few kinds of bond are examined in naming a mode's motion, so it may also stretch others.", "The remaining notes are on the crystal's structure and ground state.", "r²SCAN puts Cu's and Ag's filled d levels too high, so such a compound's gap is typically 1 to 2 eV too narrow, and can close."], "structure": {"cell": {"a": 5.444, "c": 10.007}, "sites": [["Ag", "2b", 0, 0, 0], ["Zn", "2c", "1/3", "2/3", 0.25], ["Sc", "2d", "2/3", "1/3", 0.25], ["F", "12i", 0.0014, 0.3727, 0.642]], "relaxed_in": "r²SCAN", "starting_structure": "a calculated one from the Alexandria database"}, "values": {"lines_allowed_by_symmetry": 11, "strongest_line_cm-1": 487, "strongest_line_percent_of_area": 33, "strongest_line_efficiency_1e-9_per_cm_per_sr": 35, "total_efficiency_1e-9_per_cm_per_sr": 110, "lines": [{"frequency_cm-1": 50, "symmetry": "Eg", "area_percent_of_strongest": null, "kinetic_energy_and_motion": "F 52%, Zn 29%, Sc 19%"}, {"frequency_cm-1": 118, "symmetry": "Eg", "area_percent_of_strongest": 32, "kinetic_energy_and_motion": "F 98%"}, {"frequency_cm-1": 186, "symmetry": "A1g", "area_percent_of_strongest": 9, "kinetic_energy_and_motion": "F 100%"}, {"frequency_cm-1": 191, "symmetry": "Eg", "area_percent_of_strongest": 7, "kinetic_energy_and_motion": "F 82%, Zn 16%"}, {"frequency_cm-1": 232, "symmetry": "Eg", "area_percent_of_strongest": 27, "kinetic_energy_and_motion": "F 91%; stretches Zn–F"}, {"frequency_cm-1": 250, "symmetry": "Eg", "area_percent_of_strongest": 5, "kinetic_energy_and_motion": "F 42%, Zn 31%, Sc 27%"}, {"frequency_cm-1": 347, "symmetry": "Eg", "area_percent_of_strongest": 18, "kinetic_energy_and_motion": "F 79%; stretches Zn–F"}, {"frequency_cm-1": 359, "symmetry": "Eg", "area_percent_of_strongest": 20, "kinetic_energy_and_motion": "F 99%; stretches Sc–F"}, {"frequency_cm-1": 415, "symmetry": "A1g", "area_percent_of_strongest": 45, "kinetic_energy_and_motion": "F 100%; stretches Zn–F"}, {"frequency_cm-1": 454, "symmetry": "Eg", "area_percent_of_strongest": 41, "kinetic_energy_and_motion": "F 58%, Sc 40%; stretches Sc–F"}, {"frequency_cm-1": 487, "symmetry": "A1g", "area_percent_of_strongest": 100, "kinetic_energy_and_motion": "F 100%; stretches Sc–F"}], "optical_modes_by_where_symmetry_allows_them": {"Raman": "3A1g + 8Eg", "infrared": "5A2u + 9Eu", "neither Raman nor infrared": "4A1u + 5A2g"}, "mean_electronic_permittivity": 2.41}, "ground_state": {"method": "r²SCAN", "program": "dft", "energy_above_hull_meV_per_atom": 49, "magnetic_order": "none"}, "notes_on_the_results": {"notes": ["Its lines under 50 cm⁻¹ aren't counted among the strongest, in the shares or in the efficiencies. They lie close to the laser's own line, and their areas go nearly as the inverse square of an unsure frequency. As calculated, and in percent of the strongest line above 50 cm⁻¹, the area is 3 at 50 cm⁻¹.", "In the vibration at 487 cm⁻¹, with the largest move of an atom taken as 0.1 Å, the first-order changes of length include +0.10 Å for Sc–F (2.03 Å long).", "A separate calculation of its harmonic spectrum, by frozen waves, found no imaginary mode at its own wavevectors."]}, "run_times": {"this_property": ["r²SCAN DFPT Γ-point phonons, permittivity and Born charges with their ground state (18 atoms, 48 k-points, further k-points of its own for the field's response): 69 s on 16 vCPUs (Intel Xeon).", "r²SCAN DFPT Raman tensors and χ⁽²⁾ with their ground state (18 atoms, 18 k-points, 75-point k-mesh for the density and further k-points of its own for the field's response): 2.1 min on 16 vCPUs (Intel Xeon).", "Together these used 52 vCPU-minutes."]}}